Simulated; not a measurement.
{"formula": "KPmO2", "space_group": "R-3m", "property": "effective masses", "method": {"name": "r²SCAN without spin–orbit coupling or phonons, as the bare bands' conductivity masses, averaged over each edge's carriers at 300 K", "program": "Our DFT code and BoltzTraP2 26.3.1", "known_error": "We have no test with 4f electrons in the core, and in our tests against HSE06 with spin–orbit coupling, r²SCAN's mean masses were 8% off for the electrons of 12 semiconductors and 13% off for the holes of nine, which were mostly too light."}, "notes": ["A carrier's mass is the harmonic mean over directions.", "The distance to the next band is the least at one k-point, among the states within 0.1 eV of the edge.", "Real 4f levels, which are left out, can lie within the gap, and then take the place of a band edge.", "Coordinates of k are in the reciprocal axes of the conventional cell.", "The remaining notes are on the crystal's structure and ground state.", "Pm is calculated as trivalent, with its 4f electrons held in the core, so their moment and levels are left out. Its PAW file is pslibrary's, regenerated with an added f projector that was set by agreement with VASP.", "The gap in r²SCAN is usually too narrow, but the 4f levels that are left out, above all Pr's and Tb's, can really lie inside a wide gap, and make the real one narrower still."], "caution": "The crystal's structure or ground state is in some doubt; see the notes after the results.", "values": {"electron_mass_mₑ": 0.7, "electron_masses_by_direction_mₑ": {"in the ab plane": 0.7, "along c": 0.69}, "electron_density_of_states_mass_mₑ": 1.5, "effective_density_of_conduction_states_at_300_K_per_cm3": 4.8e+19, "conduction_bottom_at": "zone-boundary point k = (0, 0.5, 1)", "distance_to_the_next_conduction_band_eV": 2.27, "hole_mass_mₑ": 2.5, "hole_masses_by_direction_mₑ": {"in the ab plane": 1.9, "along c": 7.0}, "hole_density_of_states_mass_mₑ": 5.3, "effective_density_of_valence_states_at_300_K_per_cm3": 3.1e+20, "valence_top_at": "Γ", "distance_to_the_next_valence_band_eV": 0.0}, "structure": {"cell": {"a": 3.59, "c": 18.695}, "sites": [["K", "3a", 0, 0, 0], ["Pm", "3b", 0, 0, 0.5], ["O", "6c", 0, 0, 0.2306]], "relaxed_in": "r²SCAN", "starting_structure": "a calculated one from the Alexandria database"}, "ground_state": {"method": "r²SCAN", "program": "our DFT code", "energy_above_hull_meV_per_atom": 0, "magnetic_order_without_4f_moments": "none"}, "notes_on_the_results": {"notes": ["Two bands meet at the valence top, to within 5 meV.", "The remaining notes are on the crystal's structure and ground state.", "Learned potentials relaxed some other structures of this formula and put them higher, and DFT didn't calculate them, so one may still be lower."]}, "run_times": {"this_property": ["Our DFT code, r²SCAN single point with band energies, 5 runs (4 atoms, 196 k-points): from 9 s (bands at 98 k-points) to 15 s (bands at 320 k-points) on 4 vCPUs (Intel Xeon), summing to 57 s.", "BoltzTraP2, band interpolation and Boltzmann transport (4 atoms, 4 bands, 604 irreducible k-points): 10 s on 4 vCPUs (AMD EPYC).", "Together these used 4.5 vCPU-minutes."]}}